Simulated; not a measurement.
{"formula": "Li2TlLaO4", "space_group": "I-42m", "property": "electric field gradients and quadrupole couplings", "method": {"name": "r²SCAN", "program": "dft", "known_error": "In our tests on 74 crystals, 83 quadrupole couplings of various elements lay typically 10% from the measured ones, and within 25% four times in five, though small ones can be far off."}, "notes": ["The gradients are for atoms at rest. Vzz is the tensor's principal value of largest size. A coupling is the size of eQVzz/h, for the isotope's tabulated quadrupole moment Q (Stone, IAEA, INDC(NDS)-0833, 2021).", "Spin–orbit coupling is left out, which can move the gradients at and beside Tl. In our tests it moved some heavy elements' by next to nothing, and Bi's in Bi₂Se₃ by over half.", "We haven't compared a gradient at Tl with measurement, so the known error doesn't cover it.", "The remaining notes are on the crystal's structure and ground state.", "The gap in r²SCAN is typically 20 to 30% too narrow, by our tests."], "structure": {"cell": {"a": 5.464, "c": 6.944}, "sites": [["Li", "4d", 0, 0.5, 0.25], ["Tl", "2a", 0, 0, 0], ["La", "2b", 0, 0, 0.5], ["O", "8i", 0.2334, 0.2334, 0.1715]], "relaxed_in": "r²SCAN", "starting_structure": "a calculated one from the Alexandria database"}, "values": {"sites": {"Li": {"Vzz_1e21_V_per_m2": 0.38, "asymmetry": 0.0, "isotope": "7Li", "quadrupole_coupling_size_MHz": 0.364, "highest_NQR_line_MHz": 0.182}, "Tl": {"Vzz_1e21_V_per_m2": 6.43, "asymmetry": 0.0}, "La": {"Vzz_1e21_V_per_m2": 6.07, "asymmetry": 0.0, "Vzz_axis": "along c", "isotope": "139La", "quadrupole_coupling_size_MHz": 30.2, "highest_NQR_line_MHz": 6.48}, "O": {"Vzz_1e21_V_per_m2": 8.13, "asymmetry": 0.03, "isotope": "17O", "quadrupole_coupling_size_MHz": 5.03, "highest_NQR_line_MHz": 1.51}}}, "ground_state": {"method": "r²SCAN", "program": "dft", "energy_above_hull_meV_per_atom": 40, "magnetic_order": "none"}, "run_times": {"this_property": ["r²SCAN single point with electric field gradients (8 atoms, 7×7×7 k-mesh): 12 s on 4 vCPUs (Intel Xeon)."]}}